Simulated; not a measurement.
{"formula": "LaAlF6", "space_group": "Fm-3m", "property": "effective masses", "method": {"name": "r²SCAN without spin–orbit coupling or phonons, as the bare bands' conductivity masses, averaged over each edge's carriers at 300 K", "program": "The DFT code and BoltzTraP2 26.3.1"}, "notes": ["The distance to the next band is the least at one k-point, among the states within 0.1 eV of the edge.", "A density-of-states mass gives the effective density of states at 300 K, and can lie under the conductivity mass where a band isn't parabolic.", "Values are capped at 50 mₑ. A heavier mass is only rough, and the interpolation's noise can make it far too light.", "The remaining notes are on the crystal's structure and ground state.", "The gap of a halide in r²SCAN is typically 25 to 35% too narrow, by our tests."], "caution": "Some of these results are doubtful; see the notes after them.", "structure": {"cell": {"a": 8.28}, "sites": [["La", "4a", 0, 0, 0], ["Al", "4b", 0.5, 0.5, 0.5], ["F", "24e", 0.2817, 0, 0]], "relaxed_in": "r²SCAN", "starting_structure": "a calculated one from the Alexandria database"}, "values": {"electron_mass_mₑ": "over 50", "electron_density_of_states_mass_mₑ": 28, "effective_density_of_conduction_states_at_300_K_per_cm3": 3.8e+21, "conduction_bottom_at": "Γ", "distance_to_the_next_conduction_band_eV": 0.12, "hole_mass_mₑ": 6.2, "hole_density_of_states_mass_mₑ": 24, "effective_density_of_valence_states_at_300_K_per_cm3": 3e+21, "valence_top_at": "Γ", "distance_to_the_next_valence_band_eV": 0.0}, "ground_state": {"method": "r²SCAN", "program": "dft", "energy_above_hull_meV_per_atom": 88, "magnetic_order": "none"}, "notes_on_the_results": {"notes": ["Electrons, whose edge lies at Γ: 120 mₑ in all directions. Their density-of-states mass, with all bands and valleys, is 28.5 mₑ. At the edge's own wavevector, the next band lies 0.18 eV higher. Among the states within 0.1 eV of the edge, that vertical distance falls to about 0.12 eV.", "Three bands meet at the valence top, to within 5 meV."], "on_the_method": {"known_error": "We have no test on bands as narrow as its electrons' and holes', whose masses depend strongly on the functional, and whose real carriers often hop as small polarons."}}, "run_times": {"this_property": ["r²SCAN single point with band energies, 5 runs (8 atoms, 4×4×4 k-mesh): from 5 s (bands at 1 k-point) to 9 s (bands at 92 k-points) on 4 vCPUs (AMD EPYC), summing to 35 s.", "r²SCAN single point with band energies, 2 runs (8 atoms, 4×4×4 k-mesh, bands at 320 k-points): 6 to 8 s each on 16 vCPUs (AMD EPYC).", "BoltzTraP2, band interpolation and Boltzmann transport (8 atoms, 10 bands, 213 irreducible k-points): 12 s on 4 vCPUs (AMD EPYC).", "Together these used 6.9 vCPU-minutes."]}}